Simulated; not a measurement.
{"formula": "Sr2PdP3", "space_group": "P2_1/c", "property": "electric field gradients and quadrupole couplings", "method": {"name": "r²SCAN", "program": "dft", "known_error": "In our tests on 74 crystals, 83 quadrupole couplings of various elements lay typically 10% from the measured ones, and within 25% four times in five, though small ones can be far off."}, "notes": ["The gradients are for atoms at rest. Vzz is the tensor's principal value of largest size. A coupling is the size of eQVzz/h, for the isotope's tabulated quadrupole moment Q (Stone, IAEA, INDC(NDS)-0833, 2021). A site's number counts its element's sites in the structure's order."], "caution": "Some of these results are doubtful; see the notes after them.", "values": {"sites": {"Sr1": {"Vzz_1e21_V_per_m2": -1.69, "asymmetry": 0.81, "Vzz_axis": "at 84° to its shortest bond (to P)", "isotope": "87Sr", "quadrupole_coupling_size_MHz": 12.4, "highest_NQR_line_MHz": 1.96}, "Sr2": {"Vzz_1e21_V_per_m2": 2.35, "asymmetry": 0.54, "Vzz_axis": "towards a neighbouring P", "isotope": "87Sr", "quadrupole_coupling_size_MHz": 17.3, "highest_NQR_line_MHz": 2.82}, "Pd": {"Vzz_1e21_V_per_m2": null}, "P1": {"Vzz_1e21_V_per_m2": 7.61, "asymmetry": 0.06}, "P2": {"Vzz_1e21_V_per_m2": 6.95, "asymmetry": 0.31}, "P3": {"Vzz_1e21_V_per_m2": 6.0, "asymmetry": 0.43}}}, "structure": {"cell": {"a": 6.226, "b": 7.064, "c": 12.333, "beta": 93.21}, "sites": [["Sr", "4e", 0.124, 0.2397, 0.1684], ["Sr", "4e", 0.345, 0.7505, 0.5615], ["Pd", "4e", 0.3753, 0.5894, 0.3109], ["P", "4e", 0.1656, 0.1162, 0.9132], ["P", "4e", 0.178, 0.0762, 0.4074], ["P", "4e", 0.407, 0.5801, 0.8075]], "relaxed_in": "r²SCAN", "starting_structure": "a guess, made by putting other elements into another crystal's structure, and relaxing or resizing it with learned potentials"}, "ground_state": {"method": "r²SCAN", "program": "dft", "energy_above_hull_meV_per_atom": 7, "magnetic_order": "none"}, "notes_on_the_results": {"notes": ["In 10²¹ V/m², Vzz comes out as +14.2 (asymmetry 0.31) at Pd. That isn't given as a value, since it's what is left of large parts that cancel, on which our codes have disagreed.", "At P1, P2 and P3, a coarser mesh of k-points may change the gradient by up to a quarter, or by 0.04 × 10²¹ V/m² where it is small.", "Where the asymmetry is near 1, Vzz's sign and axis say little."]}, "run_times": {"this_property": ["r²SCAN single point with electric field gradients, 2 runs (24 atoms): 19 s (168 k-points) and 56 s (360 k-points) on 16 vCPUs (AMD EPYC)."]}}